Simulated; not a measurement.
{"formula": "Ba2GaSbS5", "space_group": "Pnma", "property": "dielectric response", "method": {"name": "r²SCAN perturbation theory for the field, and r²SCAN+rVV10 finite displacements for the vibrations, at 0 K", "program": "dft", "known_error": "In our tests against measurements, in r²SCAN, electronic permittivities of main-group and closed-shell compounds were typically 4% too high (65 crystals), and static ones under 20 were 4% off (85, mostly measured at room temperature)."}, "notes": ["The indices and the reflectance, at normal incidence, hold well below the gap and above the vibrations, and the polarisability is by Clausius and Mossotti's relation. A single permittivity is a mean over directions, and the single index and the reflectance follow from the mean electronic permittivity. The principal indices are listed lowest first, and the birefringence is their spread.", "Tensors have x along a and y in the plane of a and b, and a Born tensor is that of the atom at its site's listed position, with a row for each direction of the field. An element's sites are numbered in the structure's order.", "The listed frequencies are harmonic, at Γ and transverse, with each degenerate set given once. Stability away from Γ wasn't calculated.", "The values leave out spin–orbit coupling.", "The remaining notes are on the crystal's structure and ground state.", "The gap in r²SCAN+rVV10 is typically 20 to 30% too narrow, by our tests."], "structure": {"cell": {"a": 12.157, "b": 8.868, "c": 8.952}, "sites": [["Ba", "8d", 0.177, 0.0069, 0.1202], ["Ga", "4c", 0.4055, 0.25, 0.3286], ["Sb", "4c", 0.4772, 0.25, 0.9734], ["S", "4c", 0.008, 0.25, 0.967], ["S", "4c", 0.2254, 0.25, 0.3826], ["S", "4c", 0.2888, 0.25, 0.8808], ["S", "8d", 0.0543, 0.5509, 0.6727]], "relaxed_in": "r²SCAN+rVV10", "starting_structure": "a calculated one from the Materials Project"}, "values": {"static_permittivity": 12.0, "electronic_permittivity": 5.62, "ionic_permittivity": 6.35, "refractive_index": 2.37, "principal_refractive_indices": [2.335, 2.351, 2.423], "birefringence": 0.088, "reflectance_below_the_gap": 0.165, "electronic_polarisability_Å3_per_formula_unit": 34.9, "static_permittivity_tensor": [[10.8, 0, 0], [0, 13.3, 0], [0, 0, 11.7]], "electronic_permittivity_tensor": [[5.45, 0, 0], [0, 5.87, 0], [0, 0, 5.53]], "born_charges_e": [{"site": "Ba", "mean": 2.65, "tensor": [[2.63, 0.47, -0.1], [0.17, 2.72, 0.27], [-0.14, 0.22, 2.59]]}, {"site": "Ga", "mean": 2.52, "tensor": [[2.67, 0, -0.23], [0, 1.65, 0], [-0.17, 0, 3.23]]}, {"site": "Sb", "mean": 3.34, "tensor": [[2.91, 0, 0.33], [0, 4.16, 0], [0.5, 0, 2.95]]}, {"site": "S1", "mean": -2.18, "tensor": [[-2.21, 0, 0.07], [0, -1.94, 0], [0.16, 0, -2.4]]}, {"site": "S2", "mean": -2.31, "tensor": [[-2.91, 0, 0.01], [0, -1.86, 0], [0.33, 0, -2.14]]}, {"site": "S3", "mean": -2.03, "tensor": [[-2.49, 0, -0.26], [0, -1.64, 0], [-0.66, 0, -1.97]]}, {"site": "S4", "mean": -2.32, "tensor": [[-1.61, -0.32, -0.29], [-0.05, -2.9, 0.11], [-0.34, -0.19, -2.43]]}], "infrared_active_frequencies_cm-1": [54, 59, 63, 67, 72, 76, 78, 86, 92, 97, 107, 109, 116, 117, 133, 138, 144, 147, 148, 159, 168, 170, 170, 186, 198, 205, 219, 228, 248, 266, 270, 308, 314, 323, 333, 336, 359, 359, 384, 387], "permittivity_that_each_adds": [0.07, 0.0, 0.0, 0.08, 0.0, 0.37, 0.04, 0.06, 0.01, 0.39, 0.12, 1.0, 0.22, 0.0, 0.32, 0.1, 0.0, 0.01, 0.27, 0.23, 0.49, 0.09, 0.1, 0.12, 0.48, 0.14, 0.04, 0.0, 0.41, 0.46, 0.0, 0.22, 0.26, 0.0, 0.02, 0.01, 0.07, 0.02, 0.04, 0.06], "other_optical_frequencies_cm-1": [47, 49, 52, 55, 56, 61, 63, 67, 67, 67, 70, 72, 74, 78, 78, 86, 86, 88, 91, 92, 94, 100, 101, 109, 113, 117, 120, 135, 136, 138, 140, 143, 146, 150, 153, 157, 166, 167, 168, 168, 176, 178, 191, 197, 200, 200, 205, 206, 225, 248, 260, 262, 264, 271, 308, 319, 323, 324, 325, 342, 344, 355, 375, 384, 385], "highest_polar_longitudinal_frequency_cm-1": 398}, "ground_state": {"method": "r²SCAN+rVV10", "program": "dft", "energy_above_hull_meV_per_atom": 0, "magnetic_order": "none"}, "notes_on_the_results": {"notes": ["Of the 6.35 that the ions add to the mean permittivity, 1.00 comes from the vibration at 109 cm⁻¹ (kinetic energy 34% Ba, 32% Ga and 31% S). The lowest vibration that adds 0.1 or more is at 76 cm⁻¹ (43% Ba, 31% Sb and 17% S), and adds 0.37. The polar vibrations' mean frequency, weighted by what each adds and taken over inverse squares, is 132 cm⁻¹. That leaves out those under 67 cm⁻¹, which together add only 0.08.", "The lowest optical vibration's kinetic energy is 42% Sb, 31% Ba and 20% S, and the highest one's 70% S and 28% Ga.", "The structure's symmetry forbids piezoelectricity."]}, "run_times": {"this_property": ["r²SCAN+rVV10 finite-difference Γ-point phonons with their ground state (36 atoms, 3×3×3 k-mesh): 8.5 min on 16 vCPUs (AMD EPYC).", "r²SCAN DFPT permittivity and Born charges with their ground state (36 atoms, 3×3×3 k-mesh, further k-points of its own for the field's response): 91 s on 16 vCPUs (AMD EPYC).", "Together these used 2.7 vCPU-hours."]}}